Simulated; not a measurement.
{"formula": "CrSbSe4", "space_group": "C2/m", "property": "lattice thermal conductivity", "of": {"temperature_K": 300}, "method": {"name": "the phonons' Boltzmann equation with three-phonon, four-phonon and isotope scattering but none by electrons or spins, and wave-like tunnelling between branches, on forces from r²SCAN+rVV10", "program": "The DFT code, phono3py 4.13 and FourPhonon 1.3, with our own scripts for the force constants", "known_error": "In our test on six metals, against the lattice's part in published calculations that have the electrons' scattering, three came within 15% and three were about 2 to 4 times too high, and four carbides and nitrides that we checked for their high values were 4 to 9 times too high."}, "notes": ["The conductivity is a mean over directions, for the perfect lattice as it is at 0 K, whether or not that survives to this temperature.", "The force constants were fitted to the forces in 58 randomly displaced supercells, without the long-range forces of Born charges, which need a gap.", "Across weak bonds the value is the least sure: in three layered crystals, other random supercells moved it by 11 to 24%, and the ratio of the best direction to the worst by up to 37%.", "The strongest bonds set the cubic forces' share, which says little of a loosely held atom.", "The carriers' medians are weighted by the heat that each mode carries, and that of the free path needn't be the product of the other two. These medians follow whichever modes still carry the heat, so more scattering can raise them.", "The carriers' speed along a direction is only its part that way, and the figures that name no direction are of the mean.", "Branches are counted from the lowest at each wavevector.", "The phonons' mesh has 2,090 wavevectors, and a listed mode's share of the heat is that of all its equivalent wavevectors together. The modes nearest Γ also stand for the longer waves that the mesh misses, so their shares, and those of the lowest frequencies, depend on the mesh.", "The grains' walls are taken to scatter every phonon. The values by axis within one grain include tunnelling.", "The crystal is taken as perfectly ordered, and any mixing of its elements on one kind of site, as in a solid solution, would usually lower the conductivity, and greatly if their masses differ widely.", "An element's sites are numbered in the order in which the structure lists them.", "The heat capacity and the diffusivity too are the vibrations' alone.", "The supercells' electrons are smeared by 0.2 eV, which weakens any anomaly that comes from the Fermi surface.", "Wavevectors q are in the reciprocal axes of the conventional cell.", "The values leave out spin–orbit coupling.", "The remaining notes are on the crystal's structure and ground state.", "Without a U, r²SCAN+rVV10 can turn an insulating sulfide or selenide with moments into a metal, as r²SCAN did GaV₄S₈ in our tests, though most such metals had no gap in HSE06 either.", "r²SCAN+rVV10 can give a metal moments that are too large, or that the real one lacks, and can choose the wrong order."], "caution": "Some of these results are doubtful; see the notes after them.", "values": {"conductivity_W_per_m_K": 12, "conductivity_by_axis_W_per_m_K": {"a": 2.4, "b": 17, "c": 15}, "principal_conductivities_W_per_m_K": [2.0, 15, 17], "isotopically_pure_conductivity_W_per_m_K": 12, "conductivity_in_100_nm_grains_W_per_m_K": 6.2, "conductivity_by_axis_within_one_100_nm_grain_W_per_m_K": {"a": 1.0, "b": 9.9, "c": 7.7}, "frequency_below_which_heat_is_carried_in_100_nm_grains_cm-1": {"50%": 64, "90%": 115}, "percent_of_heat_by_the_lowest_three_branches_in_100_nm_grains": 68, "lattice_thermal_diffusivity_mm2_per_s": 7.0, "isochoric_heat_capacity_MJ_per_m3_K": 1.64, "heat_carriers": {"median_free_path_nm": 74, "median_speed_km_per_s": 2.4, "median_lifetime_ps": 28, "percent_of_heat_capacity_that_carries_half_the_heat": 2.2}, "heat_carriers_along_the_best_direction": {"median_speed_km_per_s": 2.1, "median_lifetime_ps": 23, "percent_of_heat_capacity_that_carries_half_the_heat": 2.0}, "heat_carriers_along_the_worst_direction": {"median_speed_km_per_s": 1.3, "median_lifetime_ps": 66, "percent_of_heat_capacity_that_carries_half_the_heat": 0.18}, "frequency_below_which_heat_is_carried_cm-1": {"50%": 49, "90%": 100}, "percent_of_heat_by_frequency_cm-1": {"0 to 20": 11, "20 to 40": 26, "40 to 60": 25, "60 to 80": 17, "80 to 100": 12, "100 to 120": 5, "120 to 140": 2, "over 140": 4}, "percent_of_heat_by_branch": {"1": 15, "2": 28, "3": 36, "4": 9, "5": 7, "6": 1, "7 to 18": 4}, "modes_that_carry_the_most_heat": [{"branch": 3, "at": "q = (0, 0, 1/11)", "equivalent_wavevectors": 2, "frequency_cm-1": 22, "speed_km_per_s": 4.6, "lifetime_ps": 200, "percent_of_heat": 1.9}, {"branch": 3, "at": "q = (0, 1/19, 0)", "equivalent_wavevectors": 2, "frequency_cm-1": 20, "speed_km_per_s": 4.2, "lifetime_ps": 190, "percent_of_heat": 1.5}, {"branch": 3, "at": "q = (1/5, 1/19, 0)", "equivalent_wavevectors": 4, "frequency_cm-1": 22, "speed_km_per_s": 3.8, "lifetime_ps": 120, "percent_of_heat": 1.4}, {"branch": 3, "at": "q = (1/5, 0, −1/11)", "equivalent_wavevectors": 2, "frequency_cm-1": 24, "speed_km_per_s": 4.3, "lifetime_ps": 150, "percent_of_heat": 1.4}, {"branch": 3, "at": "q = (0, 1/19, 1/11)", "equivalent_wavevectors": 4, "frequency_cm-1": 30, "speed_km_per_s": 4.5, "lifetime_ps": 72, "percent_of_heat": 1.1}, {"branch": 2, "at": "q = (0, 1/19, 1/11)", "equivalent_wavevectors": 4, "frequency_cm-1": 17, "speed_km_per_s": 2.6, "lifetime_ps": 190, "percent_of_heat": 1.0}, {"branch": 3, "at": "q = (1/5, 0, 0)", "equivalent_wavevectors": 2, "frequency_cm-1": 14, "speed_km_per_s": 2.4, "lifetime_ps": 320, "percent_of_heat": 1.0}, {"branch": 3, "at": "q = (1/5, 1/19, −1/11)", "equivalent_wavevectors": 4, "frequency_cm-1": 31, "speed_km_per_s": 4.3, "lifetime_ps": 68, "percent_of_heat": 1.0}], "heat_capacity_weighted_anharmonic_linewidth_percent_of_frequency": 0.77, "cubic_forces_at_classical_thermal_displacements_percent_of_harmonic": 18, "four_phonon_percent_of_heat_carrying_phonons_scattering": 5, "tunnelling_percent_of_conductivity": 0}, "structure": {"cell": {"a": 12.101, "b": 3.723, "c": 6.45, "beta": 99.22}, "sites": [["Cr", "2a", 0, 0, 0], ["Sb", "2d", 0, 0.5, 0.5], ["Se", "4i", 0.1285, 0, 0.3509], ["Se", "4i", 0.3808, 0, 0.1168]], "relaxed_in": "r²SCAN+rVV10", "starting_structure": "a calculated one from the Alexandria database"}, "ground_state": {"method": "r²SCAN+rVV10", "program": "dft", "energy_above_hull_meV_per_atom": 18, "magnetic_order": "antiferromagnetic", "kind_of_order_is_decided_in_this_method": false}, "notes_on_the_results": {"notes": ["The direction of the lowest principal value lies 1° from the normal to b and c.", "The forces are those of the antiferromagnetic state that was calculated, at 0 K. Its spins then have less symmetry than the crystal, so the fit averages the force constants over their domains, and misses the harmonic forces by 2.1%. Heat that the spins carry is left out, and so is their scattering of phonons. That scattering would lower the lattice's part, above all where the spins are disordered.", "In r²SCAN+rVV10 the crystal has no gap, or one of under 0.1 eV. Heat that electrons carry, which is most of a good metal's, is left out, and so is their scattering of phonons. In our test, InAs, InSb and black phosphorus, whose calculated gaps are under 0.1 eV, came within 13% of their measured conductivities. Cu, TiC and θ-TaN came within 15% of the lattice's part in published calculations that have that scattering, but W was 4 times as high. Al was about 2 to 3.5 times as high as published even without it. TiN, HfN, TaC and NbC, which were checked for their high values, were 4 to 9 times as high as published lattice parts.", "The conductivity would be 6% higher without four-phonon scattering, and 9% lower in the relaxation-time approximation.", "Our own correction for the longest sound waves, which phono3py's mesh samples poorly, gives 7% of the conductivity.", "By the fitted force constants, the lowest optical mode at Γ is 82 cm⁻¹, moving the atoms mostly along b, with 56% of its kinetic energy on Se (44% on Se2 and 12% on Se1), 33% on Sb and 11% on Cr; and the lowest mode of the waves that double the cell, at the zone-boundary point q = (1, 0, 0), is 20 cm⁻¹, moving the atoms mostly along b, with 65% of its kinetic energy on Se (34% on Se2 and 30% on Se1), 24% on Sb and 11% on Cr. Under 40 cm⁻¹ the fit can be off by tens of cm⁻¹, and can hide a weak instability. A mode can be low because its atoms are heavy, so these shares needn't show which atom is held most loosely.", "A separate calculation of its harmonic spectrum, by frozen waves, found no imaginary mode at its own wavevectors.", "The remaining notes are on the crystal's structure and ground state.", "The magnetic order is undecided, since the lowest states are too close to rank with confidence."]}, "run_times": {"this_property": ["Drawing of randomly displaced supercells: 2 s on 4 vCPUs (Intel Xeon).", "r²SCAN+rVV10 single point, 62 runs (spin-polarised): from 83 s (72 atoms, 14 k-points) to 5.9 min (120 atoms, 24 k-points) on 16 vCPUs (AMD EPYC), summing to 2.7 h.", "phono3py and FourPhonon, phonon Boltzmann transport with three-phonon scattering and randomly sampled four-phonon processes, after a fit of force constants to given forces (6 atoms, 2,090 three-phonon q-points): 5.7 min on 16 vCPUs (AMD EPYC).", "Together these used 44 vCPU-hours."]}}